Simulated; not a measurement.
{"formula": "BaAl2O(BO3)2", "space_group": "R32", "property": "Pockels effect", "method": {"name": "r²SCAN perturbation theory for χ⁽²⁾, the Raman tensors, the Born charges and the vibrations at Γ, in a clamped cell at 0 K and at low optical frequency", "program": "The DFT code, with our own scripts for combining those by Veithen, Gonze and Ghosez's formula", "known_error": "In our tests on ten bulk crystals with gaps over 1.5 eV in r²SCAN, a main entry was typically 16% from the measured one and 0.6 to 1.3 times it, but three or four times off against films of AlN and GaN, and other entries were rougher."}, "notes": ["r is in Voigt's notation, with x along a and z along c. Symmetry gives the entries that aren't listed, and all change sign in the inverted crystal.", "Each largest value is over all polarisations of the light and directions of the field. The field's sense, which isn't given, is the one that makes r positive, and its parts' signs follow that.", "A field E changes the refractive index n by −n³rE/2.", "A direction in square brackets is a lattice vector's.", "The remaining notes are on the crystal's structure and ground state.", "The gap in r²SCAN is typically 20 to 30% too narrow, by our tests."], "values": {"largest_r_pm_per_V": 1.34, "largest_n3r_pm_per_V": 5.15, "largest_n3r_over_the_permittivity_along_the_field_pm_per_V": 0.83, "of_the_largest_r": {"light_polarised": "at θ = 68° from z and φ = −30° from x", "field": "along [110]", "electrons_part_pm_per_V": 0.63, "ions_part_pm_per_V": 0.71, "clamped_permittivity_along_the_field": 6.21, "vibrations_that_give_most": [{"frequency_cm-1": 111, "part_pm_per_V": 0.41, "kinetic_energy": "76% on O"}, {"frequency_cm-1": 41, "part_pm_per_V": 0.09, "kinetic_energy": "81% on O and 11% on Al"}, {"frequency_cm-1": 254, "part_pm_per_V": 0.09, "kinetic_energy": "82% on O and 16% on Al"}]}, "r_pm_per_V": {"r11": 1.13, "r41": -0.53}, "electrons_parts_pm_per_V": {"r11": 0.73, "r41": 0.0}, "ions_parts_pm_per_V": {"r11": 0.39, "r41": -0.53}, "refractive_indices_for_light_polarised": {"across c": 1.576, "along c": 1.499}}, "structure": {"cell": {"a": 5.022, "c": 24.519}, "sites": [["Ba", "3a", 0, 0, 0], ["Al", "6c", 0, 0, 0.4315], ["B", "6c", 0, 0, 0.2632], ["O", "3b", 0, 0, 0.5], ["O", "18f", 0.0269, 0.5748, 0.9328]], "relaxed_in": "r²SCAN", "starting_structure": "a calculated one from the Materials Project"}, "ground_state": {"method": "r²SCAN", "program": "dft", "energy_above_hull_meV_per_atom": 18, "magnetic_order": "none"}, "notes_on_the_results": {"notes": ["The electrons' response keeps r²SCAN's own gap, which is about 5.3 eV on its k-mesh, though a mesh can miss the band edges. The cell is clamped, as above its acoustic resonances, so the part that a piezoelectric strain adds is left out.", "The product n³r is largest for about the same light and field as r.", "The ratio of n³r to the clamped permittivity along the field is largest for about the same light and field as r."]}, "run_times": {"this_property": ["r²SCAN DFPT Raman tensors and χ⁽²⁾ with their ground state (12 atoms, 3×3×3 k-mesh, 5×5×5 k-mesh for the density and further k-points of its own for the field's response): 22 s on 16 vCPUs (AMD EPYC).", "r²SCAN DFPT Γ-point phonons, permittivity and Born charges with their ground state (12 atoms, 64 k-points, further k-points of its own for the field's response): 19 s on 16 vCPUs (AMD EPYC).", "Together these used 11 vCPU-minutes."]}}